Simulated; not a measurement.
{"formula": "Ga2Se3", "space_group": "Imm2", "property": "refractive index and optical absorption", "method": {"name": "r²SCAN+rVV10 by independent particles, moved to HSE06's gap, without excitons, local fields, phonons or spin–orbit coupling", "program": "dft", "known_error": "In our tests on 54 crystals with direct gaps over 1.2 eV, it missed the refractive index measured below the gap by 3% on average, while Abbe numbers were about a quarter too high, and absorption near the edge was often only half the measured."}, "notes": ["The onsets share the error of HSE06's gap. In our tests on 150 semiconductors to which it gave 1 to 4 eV, HSE06 missed the measured gap by 0.3 eV on average, and was up to about 1 eV too narrow in ionic ones."], "caution": "Some of these results are doubtful; see the notes after them.", "structure": {"cell": {"a": 3.834, "b": 11.57, "c": 5.556}, "sites": [["Ga", "4d", 0, 0.1599, 0], ["Se", "2a", 0, 0, 0.2563], ["Se", "4d", 0, 0.3412, 0.2237]], "relaxed_in": "r²SCAN+rVV10", "starting_structure": "a calculated one from the Materials Project"}, "values": {"refractive_index_at_long_wavelengths": 2.63, "electronic_permittivity": 6.91, "refractive_index_at_589_nm": 2.86, "refractive_index_at_589_nm_by_polarisation": {"along a": 2.82, "along b": 2.86, "along c": 2.9}, "birefringence_at_long_wavelengths": 0.08, "birefringence_at_589_nm": 0.078, "abbe_number": null, "onset_of_direct_absorption_at_1_per_μm_eV": 2.06, "onset_above_band_gap_eV": 0.46, "onset_of_direct_absorption_at_10_per_μm_eV": 3.43, "direct_absorption_at_589_nm_per_μm": 1.1, "efficiency_of_an_ideal_solar_cell_0.5_μm_thick_by_direct_absorption_percent": 18.7}, "measured": ["Measured on Ga2Se3 (phase not stated): electronic permittivity 8.9.", "Measured on Ga2Se3 (F-43m): refractive index 2.7 (Wemple-DiDomenico fit to the index from reflectance below the gap)."], "ground_state": {"method": "r²SCAN+rVV10", "program": "dft", "energy_above_hull_meV_per_atom": 7, "magnetic_order": "none"}, "notes_on_the_results": {"notes": ["Every transition is moved up by 0.52 eV, which makes the least direct gap 1.72 eV, as in HSE06. The band gap in HSE06 is 1.60 eV, and without phonons nothing is absorbed between the two.", "The transition across r²SCAN+rVV10's least direct gap, at Γ, is allowed: its Kane energy 2|p|²/m is 1.35 eV, as a mean over polarisations (4.0 along a, 0.00 along b and 0.00 along c).", "Direct absorption that is under 1 per μm, but can still matter in a thick piece, begins at the least direct gap of 1.72 eV.", "Some polarisation reaches 1 per μm at 1.76 eV, and at 2.66 eV all of them do, a spread of 0.90 eV. By axis, it is first reached at 1.76 eV along a, 2.66 eV along b and 2.52 eV along c.", "Up to 9 eV, the mean ε₂, smoothed, has peaks of 10 at 4.9 eV and 12 at 6.2 eV.", "Light of 589 nm lies above the direct gap, so the index there is the real part of a complex one, which we haven't tested and which can change fast with the wavelength. The mean index rises by 0.1265 from 656 to 486 nm, for an Abbe number of 14.7, which doesn't count, since the crystal absorbs at or near those wavelengths.", "Sunlight (AM1.5G) offers 25.4 mA/cm² above the band gap of 1.60 eV, of which a film 500 nm thick on a mirror, with no reflection at its front, absorbs 15.7 by direct transitions. With only the radiative loss of a perfect absorber with that gap, a film's efficiency would be 18.7%.", "The remaining notes are on the crystal's structure and ground state.", "The crystal lies 7 meV per atom above another structure of this formula, a measured one (COD 2020137) in space group Cc.", "At its size, the gap in r²SCAN+rVV10 is typically 20 to 40% too narrow, by our tests, and can be under half the real one."]}, "run_times": {"this_property": ["HSE06 single point with band energies (5 atoms, 135 k-points, bands at 5 k-points): 25 s on 16 vCPUs (AMD EPYC).", "r²SCAN+rVV10 single point with independent-particle optics, 2 runs (5 atoms, 128 k-points): 16 s (1 k-point for the optics, 9 empty bands) and 80 s (24 empty bands) on 4 vCPUs (AMD EPYC).", "Together these used 13 vCPU-minutes."]}}